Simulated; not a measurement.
{"formula": "YCuS2", "space_group": "Pnma", "property": "point defect", "of": {"defect": "Cu on Y's site"}, "method": {"name": "HSE06 supercell at one k-point, with the atoms held where r²SCAN left them after a search in PBEsol, and corrected for its size", "program": "VASP 6.6.1, with our DFT code for the band gap and the permittivities, and pydefect 0.10.1 for the correction", "known_error": "This sort of defect wasn't checked systematically, but donors' levels deeper than 0.1 eV were 0.3 eV from measured ones on average, and anion vacancies' 0.5 eV."}, "notes": ["Charges from 0 to −4 were calculated, in a supercell of 64 atoms whose images lie 10.1 Å apart. There, at one mean-value k-point, away from Γ, VASP relaxed 14 defect structures with PBEsol, and then, with r²SCAN, the best at each charge that the defect held. A relaxation stops, often at its first step in the second functional, once it is predicted to gain under 4 meV more in the first or 8 meV in the second, and that gain is counted. One that runs out of steps may have up to 50 meV left. The size correction (after Kumagai and Oba) uses a static permittivity of 13.3 to 16.0 by axis.", "Only the nearest neighbours are listed, so longer bonds may be left out.", "The remaining notes are on the crystal's structure and ground state.", "r²SCAN puts Cu's and Ag's filled d levels too high, so such a compound's gap is typically 0.6 to 1.1 eV too narrow, and can close."], "caution": "Some of these results are doubtful; see the notes after them.", "structure": {"cell": {"a": 13.454, "b": 3.946, "c": 6.245}, "sites": [["Y", "4c", 0.1345, 0.25, 0.0023], ["Cu", "4c", 0.4565, 0.25, 0.1218], ["S", "4c", 0.2979, 0.25, 0.2562], ["S", "4c", 0.4612, 0.25, 0.7461]], "relaxed_in": "r²SCAN", "starting_structure": "a measured one from the Crystallography Open Database"}, "values": {"host_band_gap_eV": 2.67, "stable_charges": [0, -1, -2], "further_charges_may_be_stable": true, "transition_levels": [{"charges": "0/-1", "above_valence_band_eV": null, "below_conduction_band_eV": null}, {"charges": "-1/-2", "above_valence_band_eV": 0.71, "below_conduction_band_eV": 1.95}]}, "ground_state": {"method": "r²SCAN", "program": "our DFT code", "energy_above_hull_meV_per_atom": 0, "magnetic_order": "none"}, "notes_on_the_results": {"notes": ["VASP then ran HSE06 on four of the defect's structures and on the perfect cell, with the atoms held. Those are the states that were stable in r²SCAN or might become so, and the hybrid hasn't tested any other charge. The valence-band top is the perfect cell's highest level, moved by r²SCAN's step from its k-point to the true top, and the gap of 2.7 eV is HSE06's by our DFT code.", "A carrier is widely spread in the hybrid. In so small a cell its exchange with itself and the size correction then make its level too deep, so that isn't settled. In our tests such acceptors came out 0.15 to 0.35 eV deeper than measured.", "As the Fermi level rises through the gap, the defect's charge goes from 0 to −1, then −2. (0/−1) isn't settled, and came out 0.14 eV above the valence-band top and 2.53 eV below the conduction-band bottom. (−1/−2) lies 0.71 eV above the valence-band top and 1.95 eV below the conduction-band bottom. No positive state was found to be stable in the gap.", "Counting from the valence-band top, the study from r²SCAN's energies, in the same gap, has (0/−1) not settled; (−1/−2) at 1.14 eV.", "At a charge of −2, it has 3 S at 2.24 Å, where Y had 6 S at 2.66 to 2.81 Å (of which 3 S are now 3.96 Å away), and lies 1.5 Å off the site. At a charge of −1, with one unpaired electron and 37% of the atoms' spin on one Cu, it has 3 S at 2.22 to 2.25 Å, where Y had 6 S at 2.66 to 2.81 Å (of which 3 S are now 3.81 to 3.86 Å away), and lies 1.4 Å off the site. At a charge of 0, it has 3 S at 2.22 Å, where Y had 6 S at 2.66 to 2.81 Å (of which 3 S are now 3.89 to 3.92 Å away), and lies 1.5 Å off the site.", "At a charge of 0 a carrier has a wide orbital, which in so small a cell gains up to 0.10 eV too much by exchange with itself, so it may be bound that much less.", "Where Cu has a partly filled d or f shell, its levels are less sure, since its structures and spins are r²SCAN's, and a hybrid too can misplace such a shell. No run was made at a positive charge, since the search stops where PBEsol shows no level of the defect's own for more holes, so such a state isn't ruled out.", "HSE06 often makes so wide a gap too narrow, by a few tenths of an eV or, in the widest, by over 2 eV, so levels may lie further from one edge or both than is given, and one just inside the true gap may be missed.", "Another form of this crystal is 1 meV per atom lower, so this one may be unstable to a distortion that this supercell can't hold."]}, "run_times": {"this_property": ["Our DFT code, r²SCAN single point (16 atoms, 30 k-points): 10 s on 4 vCPUs (AMD EPYC).", "Our DFT code, HSE06 single point with band energies (16 atoms, 30 k-points, bands at 4 k-points): 1.8 min on 16 vCPUs (AMD EPYC).", "Our DFT code, r²SCAN single point with band energies (16 atoms, 64 k-points, bands at 4 k-points): 16 s on 4 vCPUs (AMD EPYC).", "Our DFT code, r²SCAN DFPT Γ-point phonons, permittivity and Born charges with their ground state (16 atoms, 48 k-points, further k-points of its own for the field's response): 88 s on 16 vCPUs (AMD EPYC).", "pydefect, finite-size charge corrections, 23 runs: 2 to 6 s each on 4 vCPUs, summing to 69 s.", "Its runs, timed or not, include those on the perfect crystal, and the semilocal search for the defect's structures."]}}